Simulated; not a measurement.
{"formula": "Fe4PdPt5", "space_group": "P4/mmm", "property": "magnetic ground state among collinear orders", "method": {"name": "r²SCAN", "program": "dft", "known_error": "On metals of V to Ni other than oxides and halides in our tests, it told rightly whether a magnet has a net moment or is an antiferromagnet in 82 of 96, made strong magnets' net moments 14% too large on average, and gave moments to 13 of 22 that have no magnetic order. Its competing phases and elements may have used any of our builds. Put on one zero, their energies agreed within 0.13 meV per atom in nine of ten, but about one magnetic run in fifty ended in another state."}, "notes": ["The moments are spins alone, and a site's is that within a sphere whose radius is about 0.4 of its atom's shortest bond.", "A label such as Fe1 counts that element's sites, in the structure's order.", "The values with spin–orbit coupling rest on a further run, with no atom moved and the spins started along c. All the others leave it out.", "r²SCAN puts the magnetic metals Cr, Fe and Co too low in energy beside many of their compounds, so one that has been made can seem unstable, most of all where that element is among its competing phases.", "Plain r²SCAN's moments in the antiferromagnetic metals that we tested were about right where the measured ones are large, but 1 to 2 μB too high where those are about 2 μB or less. Plain r²SCAN also gives moments, small or large, to many metals that have no magnetic order."], "caution": "Some of these results are doubtful; see the notes after them.", "structure": {"cell": {"a": 2.736, "c": 18.906}, "sites": [["Fe", "2g", 0, 0, 0.2045], ["Fe", "2g", 0, 0, 0.4017], ["Pd", "1a", 0, 0, 0], ["Pt", "1d", 0.5, 0.5, 0.5], ["Pt", "2h", 0.5, 0.5, 0.1092], ["Pt", "2h", 0.5, 0.5, 0.3035]], "relaxed_in": "r²SCAN", "starting_structure": "a calculated one from the Alexandria database"}, "values": {"magnetic_order": "antiferromagnetic", "kind_of_order_is_decided_in_this_method": false, "net_moment_μB_per_formula_unit": 0.0, "site_moments_μB": {"Fe1": [3.32, -3.32], "Fe2": [3.3, -3.3], "Pt1": [0.42, -0.42], "Pt2": [0.31, -0.31], "Pt3": [0.4, -0.4]}, "with_spin_orbit": {"sizes_of_spin_moments_μB": {"Fe": 3.3, "Pt": {"from": 0.29, "to": 0.4}}}, "without_it_on_the_same_k_points": {"sizes_of_spin_moments_μB": {"Fe": 3.31, "Pt": {"from": 0.3, "to": 0.4}}}, "list_of_orders": [{"order": "the ground state's order (spins opposed in none of the Fe1–Fe1 pairs at 2.74 Å, none of the Fe2–Fe2 pairs at 3.71 Å, none of the Fe1–Fe2 pairs at 3.73 Å and all of the Fe1–Fe1 pairs at 7.72 Å)", "energy_meV_per_magnetic_atom": -0.9}, {"order": "parallel spins", "energy_meV_per_magnetic_atom": 0}, {"order": "spins opposed in none of the Fe1–Fe1 pairs at 2.74 Å, none of the Fe2–Fe2 pairs at 3.71 Å, half of the Fe1–Fe2 pairs at 3.73 Å and all of the Fe1–Fe1 pairs at 7.72 Å", "energy_meV_per_magnetic_atom": 5.6}, {"order": "spins opposed in all of the Fe1–Fe1 pairs at 2.74 Å, all of the Fe2–Fe2 pairs at 3.71 Å, all of the Fe1–Fe2 pairs at 3.73 Å and none of the Fe1–Fe1 pairs at 7.72 Å", "energy_meV_per_magnetic_atom": 56}]}, "ground_state": {"method": "r²SCAN", "program": "dft", "energy_above_hull_meV_per_atom": 3}, "notes_on_the_results": {"notes": ["By their coarse meshes of k-points, the list's energies can be several meV off.", "The magnetic order is undecided, since the lowest states are too close to rank with confidence. One of them has a net moment of 14.8 μB per formula unit, and the values are for another. Spins are parallel out to 7.44 Å, and opposed in 1/5 of the Fe1–Fe1 pairs at 7.74 Å and in none of the Fe2–Fe2 pairs at 7.74 Å.", "This is the lowest state found from 29 collinear starts. The list's distances and energies, per Fe, are from rougher runs with fewer k-points, on the structure relaxed from parallel spins. With the two compared states relaxed and with the full k-points, this state lies 0.9 meV per Fe below parallel spins. The list leaves out further states, from +12.4 up."]}}